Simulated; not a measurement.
{"formula": "LiCl·H2O", "space_group": "Cmcm", "property": "Seebeck coefficient against doping and temperature", "of": {"carriers": "holes"}, "method": {"name": "Boltzmann equation at a constant relaxation time, on HSE06's bands with spin–orbit coupling, as our own script fitted them to its levels and r²SCAN's", "program": "The DFT code and BoltzTraP2 26.3.1", "known_error": "In our only tests with gaps over 1 eV in r²SCAN, on three oxides and TiCoSb, whose gaps reach 2.2 eV, it fell short of all 14 measured coefficients, typically by a third."}, "notes": ["BoltzTraP2 interpolated the bands from 179 k-points that symmetry leaves distinct, and misses further points near the edges by about 2 meV.", "Each mass is that of one parabolic band with as many holes and the same conductivity or Seebeck coefficient.", "The values without an axis are for grains of all orientations side by side.", "While one sign of carrier conducts, the coefficient depends on how the relaxation time changes with energy, and not on its length. The second set of values has scattering in proportion to the density of states, which in doped crystals missed measurements by more, nearly always falling short, and sometimes had the wrong sign.", "Doping only moves the Fermi level in the static crystal's bands, which is crude at 10²¹ per cm³. Phonon drag and polarons are left out, and whether the crystal can be so doped or so heated isn't calculated.", "The remaining notes are on the crystal's structure and ground state.", "The gap in r²SCAN is typically 20 to 30% too narrow, by our tests."], "caution": "Some of these results are doubtful; see the notes after them.", "values": {"net_doping_per_cm3": [1e+18, 1e+19, 1e+20, 1e+21], "seebeck_coefficient_microvolt_per_K": {"300 K": [743, 545, 348, 166], "600 K": [834, 636, 438, 244], "900 K": [881, 682, 484, 288]}, "seebeck_coefficient_with_scattering_by_density_of_states_microvolt_per_K": {"300 K": [670, 472, 278, 104], "600 K": [773, 574, 377, 187], "900 K": [835, 636, 438, 245]}, "seebeck_coefficient_by_axis_microvolt_per_K": {"a": {"300 K": [731, 533, 335, 150], "600 K": [860, 662, 465, 278], "900 K": [936, 737, 540, 346]}, "b": {"300 K": [734, 536, 340, 160], "600 K": [822, 624, 426, 232], "900 K": [864, 665, 467, 270]}, "c": {"300 K": [768, 569, 372, 184], "600 K": [848, 650, 452, 256], "900 K": [892, 694, 495, 298]}}, "conductivity_over_relaxation_time_1e18_per_ohm_m_s": {"300 K": [0.011, 0.11, 1.1, 10], "600 K": [0.008, 0.08, 0.8, 7.5], "900 K": [0.0063, 0.063, 0.63, 6.1]}, "conductivity_over_relaxation_time_by_axis_1e18_per_ohm_m_s": {"a": {"300 K": [0.0029, 0.029, 0.29, 2.5], "600 K": [0.0021, 0.021, 0.21, 2.0], "900 K": [0.002, 0.02, 0.2, 2.0]}, "b": {"300 K": [0.021, 0.21, 2.1, 19], "600 K": [0.014, 0.14, 1.4, 13], "900 K": [0.011, 0.11, 1.1, 10]}, "c": {"300 K": [0.009, 0.09, 0.9, 9.0], "600 K": [0.0076, 0.076, 0.76, 7.4], "900 K": [0.0064, 0.064, 0.64, 6.2]}}, "fermi_level_below_the_valence_band_top_eV": {"300 K": [-0.16, -0.1, -0.04, 0.03], "600 K": [-0.38, -0.26, -0.14, -0.02], "900 K": [-0.63, -0.45, -0.27, -0.09]}, "conductivity_mass_in_electron_masses": {"300 K": [2.5, 2.5, 2.6, 2.8], "600 K": [3.5, 3.5, 3.5, 3.7], "900 K": [4.5, 4.5, 4.5, 4.6]}, "seebeck_mass_in_electron_masses": {"300 K": [6.9, 6.9, 6.9, 7.1], "600 K": [7.0, 7.0, 7.0, 7.0], "900 K": [6.7, 6.7, 6.7, 6.6]}, "highest_power_factor_over_relaxation_time_1e10_W_per_m_K2_s": {"300 K": 28, "600 K": 45, "900 K": 50}, "doping_at_that_power_factor_per_cm3": {"300 K": 1e+21, "600 K": 1e+21, "900 K": 1e+21}, "seebeck_coefficient_at_that_power_factor_microvolt_per_K": {"300 K": 166, "600 K": 244, "900 K": 288}, "gap_of_these_bands_eV": 6.93}, "structure": {"cell": {"a": 7.592, "b": 7.681, "c": 7.591}, "sites": [["Li", "4a", 0, 0, 0], ["Li", "4c", 0, 0.3197, 0.25], ["O", "8f", 0, 0.2652, 0.507], ["H", "16h", 0.1004, 0.3147, 0.5705], ["Cl", "8g", 0.2389, 0.0248, 0.25]], "relaxed_in": "r²SCAN", "starting_structure": "a measured one from the Crystallography Open Database"}, "ground_state": {"method": "r²SCAN", "program": "dft", "energy_above_hull_meV_per_atom": 0, "magnetic_order": "none"}, "notes_on_the_results": {"notes": ["The bands are r²SCAN's, corrected by a fit to HSE06's own levels at 46 k-points. Near the edges the fit misses a point that is left out of it by about 2 meV, on average.", "The bands have a gap of 6.93 eV, against a gap of 6.15 eV in r²SCAN with spin–orbit coupling.", "Within 0.3 eV of their top, the valence bands have maxima at Γ (one valley), at the zone-boundary point k = (0, 1, 0) (one valley, 0.01 eV lower), at Γ (one valley, 0.02 eV lower), at Γ (one valley, 0.10 eV lower) and further off at other points. Here k is in the reciprocal axes of the conventional cell. Valleys with a barrier of under 15 meV between them count as one.", "The highest power factor is sought among the dopings of 10¹⁷ to 10²¹ per cm³ that give the coefficient the carriers' own sign, and leave the Fermi level within 0.5 eV of the gap. At 300, 600 and 900 K it is still rising at one of those limits."]}, "run_times": {"this_property": ["r²SCAN+SOC single point with band energies, 5 runs (20 atoms, 36 k-points): from 7 s (bands at 12 k-points) to 20 s (bands at 117 k-points) on 16 vCPUs (AMD EPYC), summing to 64 s.", "Gaussian-process model of a hybrid's correction to the bands, 3 runs: 2 s each on 4 vCPUs (AMD EPYC), summing to 6 s.", "HSE06+SOC single point with band energies, 2 runs (20 atoms, 32 k-points, light settings): 79 s (bands at 15 k-points) and 1.7 min (bands at 19 k-points) on 16 vCPUs (AMD EPYC).", "BoltzTraP2, band interpolation and Boltzmann transport (20 atoms, 14 bands, 179 irreducible k-points): 5 s on 4 vCPUs (AMD EPYC).", "BoltzTraP2, band interpolation and search for valleys (20 atoms, 14 bands, 179 irreducible k-points): 3 s on 4 vCPUs (AMD EPYC).", "Together these used 67 vCPU-minutes."]}}